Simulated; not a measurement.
{"fragment": "SiH3OCH(CH2N(CH3)2)(CH3)", "formula": "SiC5H15NO", "face": "Cu(111)", "about": "Part of a network of reactions for the thermal atomic layer deposition of Cu on itself. The slab was cut from the crystal at rev-vdW-DF2's lattice (a = 3.608 Å), and is 6.2 Å thick, with its lowest 50% of atoms held. In rev-vdW-DF2's tests of this slab with Cl, CO and an adatom, a finer k-mesh than the energies' moved an energy of adsorption by up to 0.02 eV (1.4%), a wider cell (where the site was the same) by 0.03 eV (2.2%), and more held layers by 0.04 eV (3.0%), where the percentages are of those energies' mean size.", "method": "Plane-wave PAW DFT. rev-vdW-DF2 made the structures and vibrations, from starts that learned potentials proposed, and r²SCAN+rVV10, optB88-vdW and RPBE are single points on those structures. optB88-vdW is close kin to rev-vdW-DF2, so their agreement shows little, and RPBE has no dispersion, so it binds large fragments too weakly. A star marks what is adsorbed. Each fragment is alone in its cell on a clean face, where a film that grows is crowded and rough. Energies are electronic, with no zero-point energy unless they say so. The slab is Cu64, with its lowest 32 atoms held, in a cell of 0.90 nm² by 27.5 Å, with a dipole correction. Its k-mesh is 2×2 shifted for structures and 4×4 shifted for energies, which are extrapolated from a Gaussian smearing of 0.2 eV. Each energy had a search for lower electronic states. rev-vdW-DF2's also tested for a magnet, and the other methods have spin only where it found one. Free molecules and solids were relaxed in rev-vdW-DF2 too, in cells and meshes of their own, and each method has one cutoff for them and the slab. Atoms count as bonded within 1.22 times the sum of their covalent radii plus 0.1 Å, and hollows of different stacking aren't told apart. Wavenumbers are with the slab held still, so by the reduced mass the stretch of a bond to one of its atoms is too low, by up to about half where that atom is much the lighter.", "search": "The learned potential PET-MAD relaxed 112 starts, which were made by bringing the free molecule down onto the face, so a form that lies behind a barrier isn't among them. It then tried 96 changes to the lowest. Another learned potential relaxed 144 more starts. DFT relaxed 5 of the proposed structures.", "known_errors": ["Against 9 binding energies of H, O and small molecules on Ru, Rh and Ir, derived from measurements, the mean absolute error was 0.33 eV (29% of the mean size) in rev-vdW-DF2, 0.49 (43%) in r²SCAN+rVV10, 0.33 (29%) in optB88-vdW and 0.29 (25%) in RPBE. In rev-vdW-DF2, all of them were too strong. RPBE's error is mostly that of NH₃ and two alkanes, which it binds too weakly or not at all. In rev-vdW-DF2, 7 differences between them of over 0.2 eV (0.61 on average) were 25% off, and 100% had the right sign. So rev-vdW-DF2 missed our pass mark (0.2 eV and 25%, with differences under 50% off and 85% right in sign). Trends between faces are barely tested. No measured case had a halogen, a precursor or a large ligand, or was on Mo or a compound.", "A random 75 early fragments were searched again, about three times as hard and from another seed. In rev-vdW-DF2 that found a state over 0.1 eV lower (3% of a mean formation energy) in 6 of them, by at most 0.8 eV. The larger ones among them had had about 50 to 65 starts on PET-MAD, where later ones have 112."], "first_starts_that_became_something_else_on_PET-MAD": {"cyclo[CH(CH3)CH2N(CH3)2SiH3O]*": 57, "cyclo[CH(CH3)CH2N(CH3)2SiH2O]* + H*": 3, "cyclo[CH(CH3)CH2N(CH3)2SiHO]* + 2 H*": 2}, "in_rev-vdW-DF2": {"bonded": "no bond to the slab", "bonds_to_the_slab_Å": "none, and the nearest contact is 2.23 Å", "own_bonds_Å": {"C1–C5": 1.52, "C5–C7": 1.53, "C7–N10": 1.45, "N10–C11": 1.44, "N10–C15": 1.44, "C5–O19": 1.43, "O19–Si20": 1.66, "Si20–H21": 1.49, "Si20–H22": 1.5, "Si20–H23": 1.49}, "bader_charge_e": 0.08, "bader_charges_e": {"C1": 0.02, "C5": 0.52, "C7": 0.33, "N10": -0.98, "C11": 0.34, "C15": 0.34, "O19": -1.35, "Si20": 2.81}, "work_function_eV": {"clean": 5.02, "with_it": 4.81}, "largest_move_of_a_slab_atom_Å": 0.02, "wavenumbers_cm-1": "24 29 34 45 52 59 74 105 119 166 212 233 238 259 269 295 355 406 412 475 512 680 687 727 834 881 903 917 942 962 979 1025 1033 1051 1069 1094 1106 1123 1187 1236 1262 1300 1315 1339 1354 1362 1373 1391 1403 1414 1415 1419 1435 1441 2141 2145 2167 2577 2595 2637 2881 2917 2971 2973 2980 2987 3023 3030 3039"}, "doubts": ["Some of these results are doubtful; see the notes after them."], "notes_on_the_results": {"doubts": ["In DFT 1 of its 5 starts didn't stay whole, and the lowest of those became cyclo[CH(CH3)CH2N(CH3)2SiH3O]*, so this minimum may be a high and short-lived one, whose energy is no guide to how strongly the face binds it."]}, "run_times": ["a search for a fragment's poses with the learned potential PET-MAD (87 atoms): 1,085 s on 16 vCPUs (Intel Xeon).", "relaxations with a learned potential, and not DFT (87 atoms): 28 s on one shared H100.", "rev-vdW-DF2 relaxation of a slab, 6 runs (64 to 87 atoms): 33 to 374 s each on 16 vCPUs (AMD EPYC).", "rev-vdW-DF2 single point on a slab, with a search for lower electronic states, 3 runs (64 to 87 atoms): 21 to 641 s each on 16 vCPUs (AMD EPYC).", "r²SCAN+rVV10 single point on a slab, with a search for lower electronic states, 2 runs (64 to 87 atoms): 349 to 416 s each on 16 vCPUs (Intel Xeon).", "optB88-vdW single point on a slab, with a search for lower electronic states, 2 runs (64 to 87 atoms): 102 to 155 s each on 16 vCPUs (Intel Xeon).", "RPBE single point on a slab, with a search for lower electronic states, 2 runs (64 to 87 atoms): 87 to 98 s each on 16 vCPUs (AMD EPYC, Intel Xeon).", "rev-vdW-DF2 force constants of an adsorbate by finite differences in the DFT code, 4 runs (87 atoms): 639 to 1,210 s each on 16 vCPUs (AMD EPYC, Intel Xeon)."]}